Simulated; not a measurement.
{"formula": "Ga5P3Se2S", "space_group": "Pmm2", "property": "Pockels effect", "method": {"name": "r²SCAN perturbation theory for χ⁽²⁾, the Raman tensors, the Born charges and the vibrations at Γ, in a clamped cell at 0 K and at low optical frequency", "program": "The DFT code, with our own scripts for combining those by Veithen, Gonze and Ghosez's formula", "known_error": "In our tests on ten bulk crystals with gaps over 1.5 eV in r²SCAN, a main entry was typically 16% from the measured one and 0.6 to 1.3 times it, but three or four times off against films of AlN and GaN, and other entries were rougher."}, "notes": ["r is in Voigt's notation, with x, y and z along a, b and c. Symmetry gives the entries that aren't listed, and all change sign in the inverted crystal.", "Each largest value is over all polarisations of the light and directions of the field. The field's sense, which isn't given, is the one that makes r positive, and its parts' signs follow that.", "A field E changes the refractive index n by −n³rE/2.", "The remaining notes are on the crystal's structure and ground state.", "The gap in r²SCAN is typically 20 to 30% too narrow, by our tests."], "structure": {"cell": {"a": 3.85, "b": 11.437, "c": 5.493}, "sites": [["Ga", "1a", 0, 0, 0], ["Ga", "2g", 0, 0.3416, 0.0083], ["Ga", "2h", 0.5, 0.1653, 0.4971], ["P", "1c", 0.5, 0, 0.7511], ["P", "2g", 0, 0.1693, 0.2487], ["Se", "2h", 0.5, 0.3456, 0.7293], ["S", "1b", 0, 0.5, 0.2422]], "relaxed_in": "r²SCAN", "starting_structure": "a calculated one, made by putting other elements into a structure from the Materials Project or the Crystallography Open Database and relaxing it with the learned potential PET-OMat"}, "values": {"largest_r_pm_per_V": 2.7, "largest_n3r_pm_per_V": 60.1, "largest_n3r_over_the_permittivity_along_the_field_pm_per_V": 5.37, "of_the_largest_r": {"light_polarised": "at θ = 51° from z and φ = 0° from x", "field": "at θ = 57° from z and φ = 0° from x", "electrons_part_pm_per_V": 2.76, "ions_part_pm_per_V": -0.06, "clamped_permittivity_along_the_field": 11.4, "vibrations_that_give_most": [{"frequency_cm-1": 89, "part_pm_per_V": 0.41, "kinetic_energy": "81% on S and 13% on Ga"}, {"frequency_cm-1": 205, "part_pm_per_V": -0.25, "kinetic_energy": "55% on Se and 45% on Ga"}, {"frequency_cm-1": 360, "part_pm_per_V": -0.16, "kinetic_energy": "74% on P and 26% on Ga"}]}, "of_the_largest_n3r_over_the_permittivity": {"light_polarised": "at θ = 55° from z and φ = 0° from x", "field": "at θ = 44° from z and φ = 0° from x", "refractive_index": 2.814, "r_pm_per_V": 2.65, "electrons_part_pm_per_V": 2.73, "ions_part_pm_per_V": -0.08, "clamped_permittivity_along_the_field": 11.0, "vibrations_that_give_most": [{"frequency_cm-1": 89, "part_pm_per_V": 0.33, "kinetic_energy": "81% on S and 13% on Ga"}, {"frequency_cm-1": 205, "part_pm_per_V": -0.2, "kinetic_energy": "55% on Se and 45% on Ga"}]}, "r_pm_per_V": {"r51": 2.32, "r13": 2.1, "r23": -1.9, "r42": -1.87, "r33": 0.5}, "electrons_parts_pm_per_V": {"r51": 2.35, "r13": 2.29, "r23": -2.47, "r42": -2.46, "r33": 0.39}, "ions_parts_pm_per_V": {"r51": -0.03, "r13": -0.19, "r23": 0.57, "r42": 0.58, "r33": 0.12}, "refractive_indices_for_light_polarised": {"along a": 2.825, "along b": 2.785, "along c": 2.792}}, "ground_state": {"method": "r²SCAN", "program": "dft", "energy_above_hull_meV_per_atom": 5, "magnetic_order": "none"}, "notes_on_the_results": {"notes": ["The electrons' response keeps r²SCAN's own gap, which is about 1.9 eV on its k-mesh, though a mesh can miss the band edges. The cell is clamped, as above its acoustic resonances, so the part that a piezoelectric strain adds is left out.", "The product n³r is largest for about the same light and field as r."]}, "run_times": {"this_property": ["r²SCAN DFPT Raman tensors and χ⁽²⁾ with their ground state (11 atoms, 60 k-points, 352-point k-mesh for the density and further k-points of its own for the field's response): 5.9 min on 16 vCPUs (AMD EPYC).", "r²SCAN DFPT Γ-point phonons, permittivity and Born charges with their ground state (11 atoms, 64 k-points, 216-point k-mesh for the density and further k-points of its own for the field's response): 56 s on 16 vCPUs (AMD EPYC).", "Together these used 1.8 vCPU-hours."]}}